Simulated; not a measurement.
{"step": "N2H4* + Cl* → NH2NH* + HCl*", "face": "β-Mo₂N(001)", "about": "Part of a network of reactions for the thermal atomic layer deposition of Mo2N on itself. The slab was cut from the crystal at rev-vdW-DF2's lattice (a = 4.244, c = 7.987 Å), and is 10.3 Å thick, with its lowest 67% of atoms held and Mo and N outermost. In rev-vdW-DF2 it had the lowest surface energy of 12 endings with the film's own formula, of 8 low-index faces that aren't polar, each in its smallest cell. In rev-vdW-DF2's tests of this slab with Cl, CO and an adatom, a finer k-mesh than the energies' moved an energy of adsorption by up to 0.03 eV (1.3%), a wider cell (where the site was the same) by 0.01 eV (0.4%), and more held layers by 0.01 eV (0.6%), where the percentages are of those energies' mean size. In rev-vdW-DF2 3.5% of the bulk crystal's phonon modes are imaginary, down to 125i cm⁻¹, so it may distort, though this slab didn't. By that functional's static energies this ending would take up more N wherever the film is stable, so a lone fragment here binds to a face that would probably be partly covered. Vibrations are taken on a rigid slab, so by the reduced mass the stretch of a bond to one of its N, other than H's, can be a quarter or more too low. The film is taken to be this form of the crystal, though it may grow in another, or be amorphous.", "method": "Plane-wave PAW DFT in our DFT code. rev-vdW-DF2 made the structures and vibrations, from starts that learned potentials proposed, and r²SCAN+rVV10, optB88-vdW and RPBE are single points on those structures. optB88-vdW is close kin to rev-vdW-DF2, so their agreement shows little, and RPBE has no dispersion, so it binds large fragments too weakly. A star marks what is adsorbed. Each fragment is alone in its cell on a clean face, where a film that grows is crowded and rough. Energies are electronic, with no zero-point energy unless they say so. The slab is Mo72N36, with its lowest 72 atoms held, in a cell of 1.08 nm² by 27.5 Å, with a dipole correction. Its k-mesh is 2×2 shifted for structures and 3×3 shifted for energies, which are extrapolated from a Gaussian smearing of 0.2 eV. Each energy had a search for lower electronic states. rev-vdW-DF2's also tested for a magnet, and the other methods have spin only where it found one. Wavenumbers are with the slab held still, so by the reduced mass the stretch of a bond to one of its atoms is too low, by up to about half where that atom is much the lighter. Reactants and products are each at their lowest found, and apart, from runs that aren't among those timed here. Atoms count as bonded within 1.22 times the sum of their covalent radii plus 0.1 Å, and hollows of different stacking aren't told apart.", "search": "The learned potential PET-MAD began 36 scans and 80 guesses with the bonds half made, and refined the lowest. DFT tried 1 of the lowest paths, and a lower one may exist. Moves between sites and conformers are taken to be faster than the step. One calculator jumped between all these structures, which is the likely cause of any warning on its trajectory's energy.", "known_errors": ["Against 15 barriers of small molecules on Ru, Rh, Ir and NiAl, derived from measurements (three are those of functionals that match molecular beams, one of them RPBE), the mean absolute error was 0.41 eV (46% of the mean size) in rev-vdW-DF2, 0.50 (55%) in r²SCAN+rVV10, 0.35 (39%) in optB88-vdW and 0.16 (18%) in RPBE. On average rev-vdW-DF2 put the 7 from the gas 0.56 eV (77%) too low, the 5 splittings on the surface 0.29 eV (31%) too low and the 3 recombinations 0.28 eV (22%) too high. In rev-vdW-DF2, 29 differences between them of over 0.2 eV (0.87 on average) were 58% off, and 86% had the right sign. So rev-vdW-DF2 missed our pass mark (0.2 eV and 25%, with differences under 50% off and 85% right in sign). RPBE met it. Trends between faces are barely tested. No measured case had a halogen, a precursor or a large ligand, or was on Mo or a silicide.", "A random 162 steps were searched again on PET-MAD alone, about three times as hard and from another seed. In rev-vdW-DF2 its top was over 0.1 eV lower (about 14% of a typical barrier) in 24, and that much higher in 11. Only 10 of the lower ones were converged saddles that lead to the products, and those were at most 0.5 eV lower.", "As a test of the program alone, VASP made r²SCAN+rVV10 single points on the same structures for 1099 steps of smaller fragments without spin. Its barriers differed from our DFT code's by a mean 0.004 eV (0.6% of their mean size), and by at most 0.03."], "outcome": "On the lowest proposed path DFT found no saddle, and its products relaxed straight back to the reactants. The path may rise further, so the barrier is a lower bound for it. The top is no stationary point: DFT relaxed it with its reacting coordinates held where PET-MAD's path was highest, and with springs on any other bond within the adsorbate that was about to part.", "top_above_the_reactants_eV": {"rev-vdW-DF2": 1.53, "r²SCAN+rVV10": 1.6, "optB88-vdW": 1.5, "RPBE": 1.38, "range": "0.22 eV, 15% of their mean size (0.10 eV without RPBE)"}, "reaction_energy_eV": {"rev-vdW-DF2": 1.34, "r²SCAN+rVV10": 1.43, "optB88-vdW": 1.33, "RPBE": 1.31, "range": "0.12 eV, 9% of their mean size (0.10 eV without RPBE)", "signs": "agree"}, "rates": {"about": "By transition-state theory, at kT/h over the highest in free energy of the top and the two sides, with no tunnelling, diffusion or count of equivalent paths. Where two fragments meet, a constant is per site, and is to be multiplied by both coverages. The adsorbate's atoms vibrate harmonically on a rigid slab, with imaginary modes and those under 50 cm⁻¹ raised to that, which understates the entropy of what is loosely bound.", "°C": [200, 300, 400], "forward": {"rev-vdW-DF2_zero_point_change_to_the_top_eV": -0.17, "rev-vdW-DF2_prefactor_over_the_top_at_300_°C_per_s": "5.7e+13", "log10_rate_constant_per_s": {"rev-vdW-DF2": [-0.9, 1.8, 3.6], "r²SCAN+rVV10": [-1.6, 1.2, 3.1], "optB88-vdW": [-0.5, 2.1, 3.9], "RPBE": [0.7, 3.1, 4.8], "range": [2.3, 1.9, 1.7], "range_without_RPBE": [1.1, 0.9, 0.8]}}, "backward": {"rev-vdW-DF2_zero_point_change_to_the_top_eV": -0.02, "rev-vdW-DF2_prefactor_over_the_top_at_300_°C_per_s": "6.2e+12", "log10_rate_constant_per_s": {"rev-vdW-DF2": [11.0, 11.3, 11.6], "r²SCAN+rVV10": [11.2, 11.5, 11.7], "optB88-vdW": [11.2, 11.5, 11.7], "RPBE": [12.3, 12.4, 12.5], "range": [1.3, 1.1, 0.9], "range_without_RPBE": [0.2, 0.2, 0.1]}}}, "in_rev-vdW-DF2": {"apart": {"N2H4*": "N to 1 Mo (×2)", "Cl*": "Cl to 2 Mo", "HCl*": "Cl to 1 Mo", "NH2NH*": "N to 2 Mo; N to 1 Mo"}, "along_the_path": {"before": {"eV_against_the_top_on_the_structures_mesh": -1.75, "parting_N4–H6_Å": 1.05, "forming_H6–Cl7_Å": 2.13, "bonded": "N to 1 Mo (×2); Cl to 1 Mo"}, "top": {"eV_against_the_top_on_the_structures_mesh": 0.0, "parting_N4–H6_Å": 2.69, "forming_H6–Cl7_Å": 1.29, "bonded": "N to 1 Mo (×2); Cl to 1 Mo"}}, "at_the_top": {"bonds_to_the_slab_Å": {"N1–Mo(s)": [2.27], "N4–Mo(s)": [2.08], "Cl7–Mo(s)": [2.65]}, "own_bonds_Å": {"N1–H2": 1.03, "N1–H3": 1.03, "N1–N4": 1.45, "N4–H5": 1.02, "H6–Cl7": 1.29}, "bader_charge_e": -0.48, "bader_charges_e": {"N1": -0.73, "H2": 0.36, "H3": 0.35, "N4": -0.77, "H5": 0.33, "H6": 0.29, "Cl7": -0.31}, "work_function_eV": {"clean": 4.15, "with_it": 3.36}, "d_band_centre_of_the_bonded_atoms_when_clean_eV": -0.32, "largest_move_of_a_slab_atom_Å": 0.16, "wavenumbers_cm-1": "443i 39 65 119 141 171 231 310 358 380 493 539 900 1094 1172 1339 1544 2780 3257 3329 3355", "structure_Å": "N1 0.00 0.00 1.86; H2 -0.74 0.25 2.53; H3 0.89 0.34 2.24; N4 0.04 -1.44 1.68; H5 0.77 -1.84 2.27; H6 -2.23 -2.49 2.69; Cl7 -3.41 -2.05 2.40; Mo(s) -0.28 0.85 -0.23; Mo(s) -0.28 -2.05 -0.29; Mo(s) -3.36 -2.15 -0.25"}}, "notes_on_the_results": {"doubts": ["The minimum just before the top, with the reactants side by side, lies 0.23 eV below them apart, so the barrier from there is that much higher."]}, "run_times": ["a search for a fragment's poses with the learned potential PET-MAD (114 atoms): 225 s on 16 vCPUs (AMD EPYC).", "a search for a step's saddles with the learned potential PET-MAD (115 atoms): 2,618 s on 16 vCPUs (AMD EPYC).", "rev-vdW-DF2 search for a saddle and its ends in our DFT code, with the learned potential PET-MAD choosing the steps (115 atoms): 1,570 s on 16 vCPUs (Intel Xeon).", "rev-vdW-DF2 relaxation of a slab in our DFT code (108 atoms): 56 s on 16 vCPUs (AMD EPYC).", "rev-vdW-DF2 single point on a slab in our DFT code, with a search for lower electronic states, 3 runs (108 to 115 atoms): 31 to 1,487 s each on 16 vCPUs (AMD EPYC, Intel Xeon).", "r²SCAN+rVV10 single point on a slab in our DFT code, with a search for lower electronic states, 2 runs (108 to 115 atoms): 227 to 340 s each on 16 vCPUs (AMD EPYC, Intel Xeon).", "optB88-vdW single point on a slab in our DFT code, with a search for lower electronic states, 2 runs (108 to 115 atoms): 95 to 126 s each on 16 vCPUs (Intel Xeon).", "RPBE single point on a slab in our DFT code, with a search for lower electronic states, 2 runs (108 to 115 atoms): 122 to 326 s each on 16 vCPUs (Intel Xeon).", "rev-vdW-DF2 force constants of an adsorbate by finite differences in our DFT code, 2 runs (115 atoms): 515 to 1,105 s each on 16 vCPUs (AMD EPYC, Intel Xeon)."]}